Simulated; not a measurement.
{"formula": "CaNpVO6", "space_group": "P2_1/c", "property": "magnetic ordering temperature, exchange couplings and magnons", "method": {"name": "r²SCAN linear response, with a classical Monte Carlo", "program": "The DFT code and UppASD 6.0.2", "known_error": "Our tests had too few crystals with such spins to give its error."}, "notes": ["These values belong to the calculated collinear order, which may well not be the real one, and another order would have others.", "The spins are turned slightly, with all the electrons free to relax, and the energy is mapped on E = −Σ J e·e over pairs of unit vectors, so a positive J favours parallel spins.", "The response is on a k-mesh of 24 points, with 732 empty bands and a smearing of 0.05 eV.", "The response leaves out the U with which the crystal was relaxed.", "The Curie–Weiss temperature is much rougher than an ordering temperature, and can have the wrong sign where couplings compete.", "With the same couplings, quantum spins S would have mean-field and Curie–Weiss temperatures (S + 1)/S times as large as these classical ones.", "The remaining notes are on the crystal's structure and ground state.", "The ground state's moments on neptunium are the spins alone, without the orbital moments that spin–orbit coupling brings. The real moments on neptunium, and their order, may be quite different, or they may vanish.", "An order of f orbitals can distort a crystal far more here than it really does.", "With spin–orbit coupling a gap in r²SCAN+U is usually too narrow, so it needn't be nearer the real one than the gap without.", "r²SCAN+U can choose the wrong magnetic order, or give one to a crystal that really has none."], "caution": "Some of these results are doubtful; see the notes after them.", "structure": {"cell": {"a": 5.09, "b": 11.037, "c": 8.87, "beta": 95.89}, "sites": [["Ca", "4e", 0.236, 0.1927, 0.4907], ["Np", "4e", 0.2383, 0.5664, 0.3367], ["V", "4e", 0.2772, 0.665, 0.7169], ["O", "4e", 0.0482, 0.6112, 0.5746], ["O", "4e", 0.0488, 0.049, 0.312], ["O", "4e", 0.0953, 0.7239, 0.8493], ["O", "4e", 0.4078, 0.7012, 0.1605], ["O", "4e", 0.4576, 0.0823, 0.6987], ["O", "4e", 0.4594, 0.1142, 0.0356]], "relaxed_in": "r²SCAN+U (U = 1 eV on Np and 1 eV on V)", "starting_structure": "a calculated one from the Alexandria database"}, "values": {"neel_temperature_K": null}, "ground_state": {"method": "r²SCAN+U", "program": "dft", "energy_above_hull_meV_per_atom": 32, "magnetic_order": "antiferromagnetic", "kind_of_order_is_decided_in_this_method": false}, "notes_on_the_results": {"notes": ["Because of the f moments of Np, none of the figures below is given as a value.", "In this calculation it is an insulator. Its spins are Np 2.00 μB, with what they induce around them. Spin–orbit coupling is left out, and the functional describes the f moments of Np badly, so what follows may be far from the truth.", "The chief couplings in meV, each with the first atom's number of such neighbours and how their spins lie: Np–Np +0.02 (1 at 4.01 Å, parallel), −1.39 (1 at 4.23 Å, opposed), +0.04 (2 at 5.09 Å, opposed), −0.04 (2 at 6.16 Å, opposed), +0.03 (2 at 6.38 Å, parallel), −0.01 (1 at 6.38 Å, opposed).", "All of one atom's couplings add up to: Np +1.49 meV. In such a sum each counts as positive where it favours this order. The model fades them out between 7 and 14 Å, and each sum is of the faded ones, though the chief couplings are given whole. In the model, parallel spins lie 1.4 meV per spin above this order, with the structure held.", "Cooled in UppASD, the model ends in a spiral or canted state, under 0.01 meV per spin below this order. That gain is 0.1% of the cooled state's energy. In that state the Np–Np pairs at 5.09 Å that are opposed in this order have a mean cosine of −0.62, and the Np–Np pairs at 6.38 Å that are parallel in this order have a mean cosine of +0.65.", "In a classical Monte Carlo (UppASD) the cooled state orders at 0.43 K, against 5.8 K in mean field. That state isn't the collinear order that was calculated, but is nearly level with it and has no net moment either. The Curie–Weiss temperature is −5.2 K for these classical spins.", "In our tests this response put near neighbours' couplings up to about 4 meV too far in favour of the order that it started from. With couplings as weak as these, that can decide whether the order is stable, and raise its temperature and its magnons' energies and speeds.", "The remaining notes are on the crystal's structure and ground state.", "The crystal's relaxation began in space group P-31c with 18 atoms in the primitive cell, and didn't keep that symmetry.", "The magnetic order is undecided, since the states that were compared may fill their orbitals differently.", "Against the structure on which the magnetic orders were first compared, the lowest one's relaxation strains the crystal by up to 14.6% and shifts atoms by up to 1.01 Å.", "The ground state's band edges weren't searched for again with spin–orbit coupling, so its gap with that may be too wide."]}, "run_times": {"this_property": ["r²SCAN single point (72 atoms, 16 k-points, spin-polarised, light settings): 2.5 min on 16 vCPUs (Intel Xeon).", "r²SCAN single point with exchange couplings (72 atoms, 24 k-points, spin-polarised): 30 min on 32 vCPUs (Intel Xeon).", "UppASD, classical Heisenberg Monte Carlo temperature scan with the model's ground state and spin waves (8 spins and 352 couplings per cell, supercells of some thousands of spins): 69 s on 16 vCPUs (AMD EPYC).", "Together these used 17 vCPU-hours."]}}